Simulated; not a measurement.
{"property": "adsorption energy", "adsorbate": "Hf(OEt)4", "adsorbate_name": "tetraethoxohafnium", "adsorbate_formula": "C8H20HfO4", "surface": "bare Mo(110)", "series": ["Adsorption of compounds of Hf on bare Mo(110), changing the ligands", "Adsorption of Hf(OEt)4 on the close-packed faces of bare metals, changing the metal", "Adsorption of Hf(OEt)4 on the metals, nitrides and oxides that meet in selective deposition, changing the surface"], "definition": "The energy of the slab with one adsorbate, less those of the relaxed clean slab and the free adsorbate, so that a negative one means binding. It has no zero-point, thermal or spin–orbit term.", "method": "Plane-wave PAW DFT, with a dipole correction and Gaussian smearing of 0.2 eV, extrapolated to none. r²SCAN+rVV10 relaxed the slabs at a cutoff of 570 eV with a shifted 2×2 mesh, and their energies are single points with a shifted 3×3 mesh. rev-vdW-DF2 and vdW-DF2 each relaxed the lowest structure and its references again, with no search of its own (so a looser form may be lower in it) and with the slab scaled to its own lattice, at 510 eV (570 for vdW-DF2). The free adsorbate is in a box, at Γ with 0.01 eV of smearing, relaxed from a conformer that the learned potential OrbMol chose. The DFT code's cutoffs are the middle of a smooth edge, and its single points have its search for lower electronic states. The slab's runs have no spin.", "slab": "The slab was cut from the bulk crystal, with 4 atomic layers. The lowest 2 are held at the bulk's places. Its pattern was then repeated in a wider cell. Its cell has 88 Mo, and one adsorbate on one side, which is 0.65 per nm².", "search": "The learned potential PET-MAD with D3 and another learned potential proposed poses from 240 starts and 48 further moves. DFT took a few steps in 10 trials, and went on to relax 3. The search was for the whole molecule, and didn't look for its reactions, whose products may lie much lower. Starts were put in contact, so a barrier may lie between the gas and a structure here.", "known_errors": "Against 16 measured energies of NH₃ and small organic molecules on Cu, Ag, Au and Pt, r²SCAN+rVV10 failed our check. It missed them by 0.22 eV on average (31% of their mean), always binding too strongly, and changes between like cases by 0.22 eV (42%). The other methods' errors in the energies were 11% in rev-vdW-DF2, 34% in vdW-DF2 and 55% in RPBE (4 cases). None of those adsorbates had Hf. Against the RPA on its own structures, on Cu, Ru, Mo and TiN, r²SCAN+rVV10 bound molecules more strongly by 0.42 eV on average (44%, in 38 cases), and atoms and radicals by 0.45 eV (12%, in 17). rev-vdW-DF2 did so by 21% and 13%. In 70 random cases, two searches that were at least as thorough as this one differed by over 0.05 eV in five (by up to 1.2 eV, or about 50%), and in a sixth only one of them found a minimum with the molecule whole. So a lower structure is missed in a few per cent or more. In 25 cases, 1.3 to 2 times the area moved the energy by 0.02 eV on average (1%), and 0.19 at most. On ten metallic faces two more held layers moved CO's and O's energies by 0.06 eV on average (2%), and by 0.13 at most.", "notes": ["The energies count from a single molecule, but its vapour can be largely dimers or larger clusters, from which it would bind less strongly."], "adsorption_energy_eV": {"r²SCAN+rVV10": -3.67, "rev-vdW-DF2": -3.19, "vdW-DF2": -2.26}, "agreement": "The 3 functionals agree on the sign. They span 1.41 eV, or 38% of r²SCAN+rVV10's value.", "log10_of_the_desorption_rate_per_s": {"about": "Only an estimate, which takes the binding energy for the barrier. Its prefactor of 1e16 per second is assumed, and could be off by two or three powers of ten. Each 0.1 eV of error in the energy is about another, and r²SCAN+rVV10 mostly binds too strongly, so the true rate is probably higher, and may lie outside the range. A reaction may come first.", "150 °C": {"r²SCAN+rVV10": -28, "range_over_the_functionals": [-28, -11]}, "300 °C": {"r²SCAN+rVV10": -16, "range_over_the_functionals": [-16, -4]}}, "in_r²SCAN+rVV10": {"geometry": {"about": "A bond here is a distance within 0.4 Å of the sum of two covalent radii, or 0.3 Å with H.", "binding": "Its Hf is bonded to 1 Mo of the surface; 3 of its O are each bonded to 1 Mo of the surface.", "bonds_to_the_surface": {"adsorbate Hf (which had bonds to 4 O) to surface Mo": {"ang": [2.79], "bond_index_ICOBI": [0.6]}, "adsorbate O (which had bonds to 1 C and 1 Hf) to surface Mo": {"ang": [2.11, 2.13, 2.14], "bond_index_ICOBI": [0.41, 0.38, 0.39]}}, "height_of_its_lowest_O_over_the_outermost_Mo_ang": 2.19, "its_most_changed_bonds_free_and_adsorbed_ang": {"Hf–O": [[1.922, 2.136], [1.922, 2.12], [1.918, 2.097], [1.915, 1.918]], "C–O": [[1.398, 1.432], [1.397, 1.428], [1.397, 1.425], [1.398, 1.404]]}, "largest_move_in_the_slab_but_for_H_ang": {"Mo": 0.17}, "shortest_distance_to_its_periodic_images_ang": 5.62}, "parts_of_the_energy_eV": {"straining_the_slab": 0.39, "straining_the_adsorbate": 2.9, "between_its_periodic_images_without_the_slab": -0.01, "joining_the_two_in_those_shapes": -6.95}, "rVV10's_term_within_the_whole_eV": -1.17, "bader_charges_e": {"net_on_the_adsorbate's_atoms": -0.48, "at_its_closest_bonds_before_and_after": {"adsorbate Hf (which had bonds to 4 O)": [2.65, 2.23], "adsorbate O (which had bonds to 1 C and 1 Hf)": [-1.27, -1.23], "surface Mo": [-0.06, -0.33]}}, "dipole_of_the_free_adsorbate_debye": 0.96, "work_function_clean_and_covered_eV": [4.75, 3.66], "d_band_centre_of_the_clean_site_from_the_fermi_level_eV": {"Mo": -0.2}, "other_relaxed_structures": [{"binding": "Its Hf is bonded to 2 Mo of the surface; 2 of its O are each bonded to 1 Mo of the surface; 1 of its O is bonded to 2 Mo of the surface.", "closest_bonds": ["adsorbate Hf (which had bonds to 4 O) to surface Mo, 2.78 Å", "adsorbate O (which had bonds to 1 C and 1 Hf) to surface Mo, 2.16 Å"], "energy_from_the_same_zero_eV": -3.52}, {"binding": "2 of its O are each bonded to 1 Mo of the surface; 1 of its O is bonded to 2 Mo of the surface.", "closest_bonds": ["adsorbate O (which had bonds to 1 C and 1 Hf) to surface Mo, 2.22 Å", "adsorbate O (which had bonds to 1 C and 1 Hf) to surface Mo, 2.22 Å"], "energy_from_the_same_zero_eV": -3.45}], "structure": {"about": "In Å, from the slab's nearest atom, with z along the outward normal.", "cell_ang": [[12.963, 0.0, 0.0], [-6.1, 11.862, 0.0], [0.0, 0.0, 31.0]], "adsorbate": ["Hf 1.26 1.90 2.25", "C 3.56 4.15 4.26", "C 3.03 4.43 2.87", "O 2.93 3.21 2.12", "H 3.68 5.09 4.80", "H 2.87 3.52 4.81", "H 4.53 3.66 4.20", "H 2.04 4.91 2.90", "H 3.72 5.11 2.34", "C -1.32 4.32 3.93", "C -0.28 3.51 4.67", "O 0.49 2.73 3.79", "H -2.00 3.67 3.38", "H -0.85 5.00 3.21", "H -1.91 4.92 4.63", "H -0.76 2.85 5.40", "H 0.40 4.18 5.23", "C -0.15 -0.70 4.36", "C 0.22 -1.06 2.94", "O 0.14 0.10 2.10", "H 0.53 0.04 4.78", "H -1.17 -0.30 4.40", "H -0.11 -1.60 4.99", "H -0.48 -1.81 2.54", "H 1.23 -1.47 2.87", "C 3.67 0.29 4.28", "C 4.00 0.38 2.81", "O 2.81 0.51 2.03", "H 3.13 1.17 4.62", "H 3.06 -0.60 4.48", "H 4.59 0.21 4.86", "H 4.65 1.25 2.60", "H 4.53 -0.52 2.47"], "nearest_atoms_of_the_slab": ["Mo 0.00 0.00 0.00", "Mo 2.75 0.49 -0.10", "Mo 3.05 3.26 -0.02", "Mo 3.46 5.93 -0.18", "Mo 0.36 2.72 -0.26", "Mo -0.35 -2.72 -0.18", "Mo 5.41 1.07 -0.19", "Mo 5.01 -1.66 -0.21", "Mo 2.32 -2.20 -0.20", "Mo 0.77 5.39 -0.17", "Mo 5.76 3.76 -0.19", "Mo -1.88 4.84 -0.20", "Mo -2.65 -0.54 -0.19", "Mo 6.13 6.46 -0.17", "Mo -2.27 2.15 -0.16"]}}, "as_the_other_functionals_relaxed_it": {"rev-vdW-DF2": {"lattice_longer_by_percent": 0.1, "bond_from_its_Hf_to_Mo_ang": 2.79}, "vdW-DF2": {"lattice_longer_by_percent": 2.7, "bond_from_its_Hf_to_Mo_ang": 2.88}}, "orbital_levels_from_the_vacuum_eV": {"about": "An empty level within 1.2 eV of the vacuum is left out.", "r²SCAN+rVV10": {"free_adsorbate": {"highest_filled": -6.16}}}, "runs_below": "They are those on the slab with its adsorbate, and any that ran out of memory. The references' had like inputs, and are left out with their warnings. The first steps were stopped after six on purpose, which the DFT code can call a failure.", "run_times": ["relaxations with a learned potential, and not DFT (121 atoms): 61 s on one shared H100.", "search for poses with the learned potential PET-MAD-S 1.6.0 and D3 (121 atoms): 1,481 s on 16 vCPUs (Intel Xeon).", "run in the DFT code that needed more memory, 7 runs: 161 to 238 s each on 8 vCPUs (AMD EPYC).", "r²SCAN+rVV10 first steps from several poses in the DFT code, 3 runs (121 atoms): 928 to 1,438 s each on 16 vCPUs (AMD EPYC, Intel Xeon).", "r²SCAN+rVV10 relaxation, 3 runs (121 atoms): 1,277 to 1,723 s each on 16 vCPUs (AMD EPYC, Intel Xeon).", "run in the DFT code that needed more memory: 1,007 s on 16 vCPUs (AMD EPYC).", "r²SCAN+rVV10 single point (121 atoms): 675 s on 32 vCPUs (AMD EPYC).", "r²SCAN+rVV10 single point, 2 runs (121 atoms): 637 to 688 s each on 16 vCPUs (AMD EPYC).", "rev-vdW-DF2 relaxation (121 atoms): 1,549 s on 8 vCPUs (AMD EPYC).", "rev-vdW-DF2 single point (121 atoms): 215 s on 16 vCPUs (AMD EPYC).", "vdW-DF2 relaxation (121 atoms): 1,303 s on 16 vCPUs (AMD EPYC).", "vdW-DF2 single point (121 atoms): 235 s on 16 vCPUs (AMD EPYC)."]}